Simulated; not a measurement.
{"formula": "Sr3LaCr2O8", "space_group": "Amm2", "property": "band gap", "method": {"name": "HSE06, without phonons or spin–orbit coupling", "program": "dft", "known_error": "In our tests on 44 magnetic insulators of 3d metals, HSE06 missed the measured gap, mostly an edge of absorption, by 0.7 eV on average, and was usually too wide."}, "notes": ["Whether the gap is direct is judged in the zone of the magnetic cell, which is twice as large as the crystal's primitive cell and folds its bands.", "HSE06 can hold up moments and open a false gap in a compound that is really a metal, as many with one d electron or a mixed valence are.", "The remaining notes are on the crystal's structure and ground state.", "r²SCAN+U can choose the wrong magnetic order, or give one to a crystal that really has none."], "structure": {"cell": {"a": 5.384, "b": 5.399, "c": 12.587}, "sites": [["Sr", "2a", 0, 0, 0], ["Sr", "2a", 0, 0, 0.2888], ["Sr", "2b", 0.5, 0, 0.4977], ["La", "2b", 0.5, 0, 0.7863], ["Cr", "2a", 0, 0, 0.6409], ["Cr", "2b", 0.5, 0, 0.1414], ["O", "2a", 0, 0, 0.4845], ["O", "2a", 0, 0, 0.8045], ["O", "2b", 0.5, 0, 0.3023], ["O", "2b", 0.5, 0, 0.9755], ["O", "8f", 0.2492, 0.2441, 0.6452]], "relaxed_in": "r²SCAN+U (U = 1 eV on Cr)", "starting_structure": "a guess, made by putting other elements into another crystal's structure, and relaxing or resizing it with learned potentials"}, "values": {"band_gap_eV": 1.9, "gap_type": "indirect", "least_direct_gap_eV": 1.98, "sizes_of_the_largest_moments_within_atomic_spheres_μB": {"Cr": 2.33}}, "ground_state": {"method": "r²SCAN+U", "program": "dft", "energy_above_hull_meV_per_atom": 0, "band_gap_eV": 0.33, "magnetic_order": "antiferromagnetic"}, "run_times": {"this_property": ["HSE06 single point with band energies (28 atoms, 18 k-points, bands at 10 k-points, spin-polarised): 3.7 min on 16 vCPUs (AMD EPYC)."]}}